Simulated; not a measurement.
{"material": "amorphous As₃₂Ge₁₉S₂₈Te₂₁", "family": "infrared chalcogenide glasses", "design": {"base": "As", "second": "S", "second_percent": 28, "third": "Ge", "third_percent": 19, "fourth": "Te", "fourth_percent": 21}, "nominal_atomic_percent": {"As": 32.0, "Ge": 19.0, "S": 28.0, "Te": 21.0}, "method": "One cell of this glass, which learned potentials quenched from the melt and DFT then relaxed. One cell's values scatter about the glass's. The melts were cooled under a load, which was chosen to bring six trial glasses near their measured densities. So fast a quench leaves more disorder than a real glass has, and the composition may really crystallise or unmix. VASP then calculated the cells in r²SCAN+rVV10 at one k-point, without spin. A cell counts as relaxed if no force is over 0.15 eV/Å. A learned potential proposes how the ions follow a strain or a field, and directions in which it slides are pinned. That can leave one cell's modulus a fifth too high. The moduli are Voigt's averages, an upper bound. Neighbours are counted within 0.4 Å of the sum of their covalent radii but not across four-membered rings, and their means are over the atoms. The mean bond length averages each kind of bond's median. The formation energy is from the elements' crystals and molecules, whose runs had their own cutoff and k-meshes, with no correction. The electrons' responses are plain r²SCAN's. The spectrum is of independent electrons on a finer mesh, with the empty bands raised by HSE06's shift. Tauc's line is fitted where α is 100,000 to 400,000 per cm. The index is at 1550 nm, from that spectrum alone. The index leaves out the defects' absorption, below the Tauc gap or under 0.25 eV in r²SCAN. A nearly gapless cell's index can be a fifth from the others'.", "check_against_measurements": {"summary": "Against measurements on chalcogenide films and glasses, this method's mean error, and its root-mean-square error in a change, were: density 3% low and 4% (32 cases, and 1 with no value); Young's modulus 14% low and 20% (32 cases); index 7% high and 11% (18 cases); dielectric constant κ 4% high and 24% (8 cases, and 2 with no value); Tauc gap 22% low and 29% (27 cases). Over amorphous materials of all sorts, they were 1% high and 2% for 50 bond lengths, and 1% high and 13% for 53 coordination numbers. Between like materials the Tauc gap did no better than predicting no change. There were too few cases to judge dielectric constant κ. No formation energy or thermal conductivity was compared.", "properties": {"density": {"bar": "met", "least_change_taken_as_resolved": "10%"}, "Young's modulus": {"bar": "missed, with an error in a change of 20%, against a bar of 13% and 44% for predicting no change", "least_change_taken_as_resolved": "22%"}, "refractive index": {"bar": "missed, with an error in a change of 11%, against a bar of 3.5% and 22% for predicting no change", "least_change_taken_as_resolved": "13%"}, "mean bond length": {"bar": "missed, with an error in a change of 2.7% among films, against a bar of 2% and 22% for predicting no change", "least_change_taken_as_resolved": "4%"}, "mean coordination number": {"bar": "missed, with an error in a change of 13% (15% among films), against a bar of 10% and 69% for predicting no change", "least_change_taken_as_resolved": "17%"}}, "failed": {"Tauc gap, between like materials": "an error in a change of 29%, against a bar of 9% and 24% for predicting no change"}}, "atoms_in_the_cell": {"As": 32, "Ge": 19, "S": 28, "Te": 21}, "density_g_per_cm3": 4.329, "youngs_modulus_gpa": 22.716, "mean_coordination": 2.68, "mean_bond_length_angstrom": 2.447, "formation_energy_ev_per_atom": -0.036, "static_dielectric_constant": 14.704, "refractive_index": 3.198, "tauc_gap_ev": 1.156, "bulk_modulus_gpa": 18.98, "shear_modulus_gpa": 8.733, "electronic_dielectric_constant": 9.39, "hse06_gap_between_levels_at_gamma_ev": 1.224, "failures": [], "structure_from_the_learned_potential": {"cubic_cell_side_angstrom": 14.147, "positions_angstrom": {"As": [[1.657, 2.43, 6.961], [10.235, 12.418, 5.673], [13.482, 9.865, 9.079], [0.886, 9.513, 3.511], [12.956, 2.886, 12.172], [6.966, 13.885, 6.076], [12.224, 5.43, 0.871], [13.719, 13.893, 5.834], [8.194, 12.734, 4.265], [6.265, 4.533, 11.871], [8.047, 5.21, 10.289], [11.054, 4.453, 11.845], [10.695, 3.52, 8.213], [13.958, 2.107, 5.253], [3.318, 5.155, 3.825], [6.994, 13.344, 11.215], [3.339, 9.304, 3.3], [4.623, 2.45, 2.268], [8.383, 7.753, 3.625], [3.242, 9.906, 0.884], [3.663, 0.5, 13.389], [13.933, 7.101, 7.066], [3.245, 1.526, 5.267], [3.316, 5.778, 6.263], [9.54, 3.163, 10.416], [13.957, 0.724, 9.491], [2.9, 2.702, 10.783], [1.594, 1.931, 3.482], [1.543, 13.683, 2.736], [4.818, 3.307, 4.56], [12.696, 4.607, 3.186], [8.391, 5.619, 4.955]], "Ge": [[5.34, 2.717, 10.557], [9.029, 11.769, 13.645], [13.275, 7.59, 1.155], [4.413, 6.042, 11.281], [3.918, 13.011, 2.652], [1.081, 8.878, 5.904], [5.114, 6.294, 2.425], [4.72, 12.379, 10.768], [11.816, 9.671, 13.955], [3.424, 9.312, 9.672], [9.51, 9.225, 6.771], [10.343, 1.14, 13.519], [8.45, 8.557, 0.342], [6.971, 11.291, 8.13], [7.2, 4.297, 8.184], [10.921, 0.958, 2.431], [10.075, 6.805, 6.252], [4.74, 7.854, 0.394], [13.01, 13.084, 12.424]], "S": [[6.412, 1.279, 11.912], [12.248, 1.148, 0.627], [8.376, 10.473, 1.407], [0.91, 7.46, 2.531], [3.339, 6.862, 13.085], [4.495, 11.76, 0.866], [6.835, 12.584, 13.291], [7.411, 9.995, 6.328], [6.635, 8.025, 13.279], [8.872, 6.764, 1.652], [3.071, 13.842, 11.354], [12.024, 11.849, 0.001], [5.632, 2.703, 8.334], [13.657, 8.582, 13.316], [3.126, 2.71, 13.037], [1.576, 0.436, 8.086], [6.149, 7.978, 3.567], [1.006, 5.435, 6.259], [4.432, 10.377, 11.621], [8.776, 3.225, 7.025], [10.044, 8.707, 12.878], [10.881, 10.265, 5.342], [2.685, 4.898, 10.369], [11.773, 9.05, 1.944], [4.966, 7.516, 9.739], [5.586, 0.398, 2.677], [8.543, 0.766, 4.845], [8.162, 13.207, 7.903]], "Te": [[3.535, 8.356, 6.539], [1.278, 13.859, 0.17], [13.718, 3.422, 9.692], [10.824, 6.139, 8.593], [11.993, 0.052, 7.818], [6.544, 6.319, 6.691], [10.204, 9.896, 9.203], [12.084, 13.093, 3.809], [12.064, 6.889, 4.51], [6.587, 4.229, 1.688], [10.689, 14.091, 11.253], [4.28, 11.355, 4.599], [4.465, 12.015, 8.151], [0.192, 4.461, 13.819], [10.509, 3.23, 3.66], [7.644, 9.987, 10.251], [9.441, 3.555, 13.7], [0.7, 7.644, 9.579], [0.354, 11.525, 10.794], [8.788, 14.134, 1.145], [0.721, 11.054, 7.179]]}}, "structure_relaxed_by_dft": {"cubic_cell_side_angstrom": 14.13, "positions_angstrom": {"As": [[1.651, 2.397, 6.938], [10.219, 12.379, 5.632], [13.473, 9.895, 9.043], [0.882, 9.515, 3.441], [12.93, 2.924, 12.104], [6.992, 13.954, 6.127], [12.181, 5.442, 0.822], [13.727, 13.904, 5.77], [8.13, 12.717, 4.272], [6.272, 4.57, 11.854], [8.028, 5.249, 10.232], [11.023, 4.515, 11.867], [10.78, 3.52, 8.21], [13.96, 2.151, 5.183], [3.239, 5.07, 3.903], [6.988, 13.404, 11.207], [3.329, 9.271, 3.285], [4.599, 2.398, 2.323], [8.355, 7.707, 3.641], [3.224, 9.853, 0.862], [3.582, 0.507, 13.432], [13.879, 7.198, 7.106], [3.219, 1.422, 5.276], [3.244, 5.714, 6.342], [9.538, 3.198, 10.399], [13.87, 0.765, 9.492], [2.861, 2.691, 10.779], [1.634, 1.861, 3.42], [1.546, 13.597, 2.748], [4.781, 3.248, 4.621], [12.72, 4.647, 3.157], [8.475, 5.539, 4.915]], "Ge": [[5.31, 2.735, 10.583], [9.011, 11.68, 13.594], [13.278, 7.575, 1.11], [4.421, 6.031, 11.232], [3.919, 12.951, 2.622], [1.069, 8.895, 5.854], [5.047, 6.227, 2.448], [4.735, 12.399, 10.789], [11.815, 9.683, 13.93], [3.425, 9.248, 9.532], [9.529, 9.213, 6.817], [10.286, 1.133, 13.469], [8.46, 8.539, 0.361], [6.998, 11.337, 8.145], [7.217, 4.235, 8.147], [10.945, 0.974, 2.413], [10.099, 6.776, 6.251], [4.747, 7.808, 0.385], [12.928, 13.152, 12.389]], "S": [[6.327, 1.302, 11.992], [12.225, 1.165, 0.562], [8.34, 10.447, 1.43], [0.947, 7.445, 2.474], [3.325, 6.903, 13.003], [4.458, 11.716, 0.799], [6.882, 12.667, 13.321], [7.423, 9.974, 6.377], [6.655, 7.96, 13.268], [8.874, 6.741, 1.664], [3.038, 13.812, 11.373], [12.026, 11.856, 0.008], [5.644, 2.632, 8.373], [13.64, 8.585, 13.252], [3.068, 2.711, 13.057], [1.551, 0.468, 8.159], [6.117, 7.919, 3.56], [0.933, 5.438, 6.455], [4.562, 10.336, 11.508], [8.831, 3.152, 7.041], [10.028, 8.711, 12.855], [10.884, 10.232, 5.333], [2.658, 4.89, 10.359], [11.773, 9.023, 1.93], [4.985, 7.455, 9.642], [5.587, 0.361, 2.74], [8.547, 0.762, 4.8], [8.234, 13.233, 7.905]], "Te": [[3.514, 8.304, 6.533], [1.22, 13.74, 0.19], [13.693, 3.483, 9.629], [10.854, 6.154, 8.624], [11.978, 0.089, 7.734], [6.518, 6.168, 6.543], [10.199, 10.071, 9.222], [12.096, 13.041, 3.797], [12.101, 6.887, 4.498], [6.592, 4.174, 1.799], [10.578, 14.032, 11.194], [4.26, 11.304, 4.587], [4.527, 12.178, 8.135], [0.178, 4.43, 13.813], [10.549, 3.246, 3.673], [7.633, 10.057, 10.3], [9.347, 3.53, 13.647], [0.721, 7.69, 9.607], [0.301, 11.571, 10.786], [8.783, 14.105, 1.166], [0.794, 11.076, 7.188]]}}, "run_times": ["melt and quench on a learned NEP in LAMMPS, and an anneal on PET-MAD-S 1.6, 6 runs (100 atoms): 968 to 1,275 s each on 4 vCPUs (AMD EPYC).", "r²SCAN+rVV10 relaxation in VASP, 6 runs (100 atoms): 389 to 1,503 s each on 16 vCPUs (AMD EPYC).", "r²SCAN response to a field in VASP, 3 runs (100 atoms): 2,309 to 3,172 s each on 16 vCPUs (AMD EPYC).", "r²SCAN+rVV10 force constants in VASP, 3 runs (100 atoms): 605 to 731 s each on 16 vCPUs (AMD EPYC).", "r²SCAN+rVV10 elastic constants in VASP, 6 runs (100 atoms): 812 to 1,307 s each on 16 vCPUs (AMD EPYC).", "HSE06 levels in VASP, 4 runs (100 atoms): 148 to 1,420 s each on 16 vCPUs (AMD EPYC).", "r²SCAN optical spectrum in VASP, 4 runs (100 atoms): 679 to 999 s each on 16 vCPUs (AMD EPYC).", "r²SCAN response to a field in VASP, with no result: 104 s on 16 vCPUs (AMD EPYC)."]}